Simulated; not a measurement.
{"formula": "Sc4Ru5In", "space_group": "P4/mmm", "property": "Bader charges", "method": {"name": "r²SCAN, with Bader's analysis of the density", "program": "our DFT code", "known_error": "In our tests on over 100 crystals, our DFT code's and VASP's mean charges of an element differed by 0.01 e in the median, and by about 0.3 e at most, in perchlorates, where our DFT code's match a calculation with all the electrons."}, "notes": ["Sites are numbered by element in the order of the structure's list, and are given only where an element's atoms differ by 0.05 e or more.", "A Bader charge is not an oxidation state: in a salt it's usually smaller, and in an alloy it also counts how the atoms share the space.", "Our own script averages the atoms' charges, and gives any maximum of the density on a bond between two like atoms of a non-metal or metalloid to those atoms.", "Electrons between the atoms, as in an electride, count as an atom's unless the density has a maximum there."], "structure": {"cell": {"a": 3.206, "c": 15.887}, "sites": [["Sc", "2g", 0, 0, 0.1002], ["Sc", "2g", 0, 0, 0.3011], ["Ru", "1c", 0.5, 0.5, 0], ["Ru", "2h", 0.5, 0.5, 0.2002], ["Ru", "2h", 0.5, 0.5, 0.3995], ["In", "1b", 0, 0, 0.5]], "relaxed_in": "r²SCAN", "starting_structure": "a calculated one from the Alexandria database"}, "values": {"mean_charges_e": {"Sc": 1.49, "Ru": -1.28, "In": 0.46}, "charges_of_unlike_sites_e": {"Ru1": -1.48, "Ru2": -1.44, "Ru3": -1.03}, "mean_basin_volumes_Å3": {"Sc": 10.0, "Ru": 21.6, "In": 15.4}}, "ground_state": {"method": "r²SCAN", "program": "our DFT code", "energy_above_hull_meV_per_atom": 56, "magnetic_order": "none"}, "run_times": {"this_property": ["Our DFT code, r²SCAN single point with Bader charges (10 atoms, 512 k-points): 24 s on 4 vCPUs (AMD EPYC)."]}}